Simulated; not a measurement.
{"formula": "Pt3Sn2", "space_group": "Cmcm", "property": "orbital make-up of the electronic states", "method": {"name": "r²SCAN, with Löwdin's projections of the states", "program": "our DFT code", "known_error": "In our tests on 61 crystals, our DFT code and VASP agreed within 0.05 eV on a centre and 1 point on a share nine times in ten, but another choice of orbitals often changes a share by 10 to 60% of itself, and typically moves a centre by 0.1 eV, or by 0.3 for an early metal's d and 0.7 for a metal's p."}, "notes": ["Our DFT code projects the states on free atoms' orbitals, made orthogonal by Löwdin's method, and our own script averages over energy, so counts and shares are approximate.", "A shell's centre is the mean energy of the middle 80% of its filled states, over all its element's atoms, and its marks are the means around their 10% and 90% points. Its count includes its share of the bonds, so a formally empty shell has one too.", "Energies are from the Fermi level, and states are counted down to −12 eV, or −17 for Sn 5s and Sn 5p. A shell may have gaps between its marks, so its centre is a mean and needn't be a level. Weight in a distant band can pull a mark far out, and the centre too.", "Densities of states are of both spins, and are converged to about 5%, except beside narrow peaks and in dips. Those at the Fermi level are averaged over about 0.1 eV, so beside a steep edge they take in its tail.", "The rest of the states lies in shells that aren't named, such as most elements' outer s, or in no orbital, as between the atoms. Most metals' empty p shells aren't projected on, so their neighbours' counts and shares take in part of that weight.", "These states are calculated without spin–orbit coupling, which would split Pt 5d and Sn 5p."], "structure": {"cell": {"a": 3.832, "b": 12.576, "c": 7.839}, "sites": [["Pt", "4c", 0, 0.4699, 0.25], ["Pt", "8f", 0, 0.3429, 0.5592], ["Sn", "4a", 0, 0, 0], ["Sn", "4c", 0, 0.2536, 0.25]], "relaxed_in": "r²SCAN", "starting_structure": "a calculated one from the Alexandria database"}, "values": {"filled_shells": {"Pt 5d": {"electrons_per_atom": 9.1, "centre_eV": -3.51, "lower_mark_eV": -5.6, "upper_mark_eV": -1.7}, "Sn 5s": {"electrons_per_atom": 1.4, "centre_eV": -8.09, "lower_mark_eV": -10.2, "upper_mark_eV": -2.1}, "Sn 5p": {"electrons_per_atom": 2.5, "centre_eV": -4.22, "lower_mark_eV": -7.2, "upper_mark_eV": -1.0}}, "states_at_the_fermi_level_per_eV_per_atom": 0.35, "mean_states_per_eV_per_atom_in_ranges_from_the_fermi_level": {"−1.5 to 0 eV": 0.41, "−0.3 to 0 eV": 0.4, "0 to 0.3 eV": 0.34, "0 to 1.5 eV": 0.33}, "shares_at_the_fermi_level_percent": {"Pt 5d": 48, "Sn 5p": 32, "Sn 5s": 9, "the rest": 11}, "states_at_the_fermi_level_per_eV_per_atom_of_its_element": {"Pt 5d": 0.28, "Sn 5s": 0.082, "Sn 5p": 0.28}}, "ground_state": {"method": "r²SCAN", "program": "our DFT code", "energy_above_hull_meV_per_atom": 24, "magnetic_order": "none"}, "notes_on_the_results": {"notes": ["Within 1.5 eV of the Fermi level the density of states, per eV and atom and averaged over about 0.1 eV, is highest (0.52) at −1.35 eV. Within 1.5 eV of the Fermi level it is lowest (0.25) at +0.80 eV."]}, "run_times": {"this_property": ["Our DFT code, r²SCAN single point with density of states (10 atoms, 500 k-points, 2,916-point k-mesh for the density of states): 44 s on 16 vCPUs (AMD EPYC)."]}}